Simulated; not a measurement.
{"formula": "K2AuSbCl6", "space_group": "P1", "property": "Bader charges", "method": {"name": "r²SCAN+rVV10, with Bader's analysis of the density", "program": "our DFT code", "known_error": "In our tests on over 100 crystals, our DFT code's and VASP's mean charges of an element differed by 0.01 e in the median, and by about 0.3 e at most, in perchlorates, where our DFT code's match a calculation with all the electrons."}, "notes": ["Sites are numbered by element in the order of the structure's list, and are given only where an element's atoms differ by 0.05 e or more.", "A Bader charge is not an oxidation state: in a salt it's usually smaller, and in an alloy it also counts how the atoms share the space.", "Our own script averages the atoms' charges, and gives any maximum of the density on a bond between two like atoms of a non-metal or metalloid to those atoms.", "The values leave out spin–orbit coupling.", "The remaining notes are on the crystal's structure and ground state.", "In our tests on compounds of Rh, Ir, Pd, Pt or Au with oxygen or a halogen, the gap in r²SCAN+rVV10 was typically 30 to 50% narrower than HSE06's, which may itself be too wide.", "With spin–orbit coupling a gap in r²SCAN+rVV10 is usually too narrow, so it needn't be nearer the real one than the gap without."], "caution": "The crystal's structure or ground state is in some doubt; see the notes after the results.", "structure": {"cell": {"a": 7.587, "b": 7.429, "c": 7.281, "alpha": 60.48, "beta": 89.85, "gamma": 61.12}, "sites": [["K", "1a", 0, 0, 0], ["K", "1a", 0.4462, 0.0528, 0.4204], ["Au", "1a", 0.2268, 0.6096, 0.8105], ["Sb", "1a", 0.6787, 0.6014, 0.1246], ["Cl", "1a", 0.0084, 0.1373, 0.3402], ["Cl", "1a", 0.3638, 0.0719, 0.8798], ["Cl", "1a", 0.452, 0.5031, 0.35], ["Cl", "1a", 0.5668, 0.4912, 0.8167], ["Cl", "1a", 0.8366, 0.671, 0.3609], ["Cl", "1a", 0.8801, 0.7702, 0.7963]], "relaxed_in": "r²SCAN+rVV10", "starting_structure": "a calculated one from the Alexandria database"}, "values": {"mean_charges_e": {"K": 0.88, "Au": 0.32, "Sb": 1.67, "Cl": -0.62}, "charges_of_unlike_sites_e": {"Cl1": -0.7, "Cl2": -0.69, "Cl3": -0.64, "Cl4": -0.54, "Cl5": -0.63, "Cl6": -0.55}, "mean_basin_volumes_Å3": {"K": 22.2, "Au": 30.4, "Sb": 19.0, "Cl": 33.5}}, "ground_state": {"method": "r²SCAN+rVV10", "program": "our DFT code", "energy_above_hull_meV_per_atom": 76, "magnetic_order": "none"}, "notes_on_the_results": {"notes": ["The remaining notes are on the crystal's structure and ground state.", "The crystal's relaxation moved far from the starting structure."]}, "run_times": {"this_property": ["Our DFT code, r²SCAN+rVV10 single point with Bader charges (10 atoms, 5×5×5 k-mesh): 19 s on 16 vCPUs (Intel Xeon)."]}}